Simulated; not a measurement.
{"formula": "Pd3GaBi2", "space_group": "Cmc2_1", "property": "orbital make-up of the electronic states", "method": {"name": "r²SCAN, with Löwdin's projections of the states", "program": "our DFT code", "known_error": "In our tests on 61 crystals, our DFT code and VASP agreed within 0.05 eV on a centre and 1 point on a share nine times in ten, but another choice of orbitals often changes a share by 10 to 60% of itself, and typically moves a centre by 0.1 eV, or by 0.3 for an early metal's d and 0.7 for a metal's p."}, "notes": ["Our DFT code projects the states on free atoms' orbitals, made orthogonal by Löwdin's method, and our own script averages over energy, so counts and shares are approximate.", "A shell's centre is the mean energy of the middle 80% of its filled states, over all its element's atoms, and its marks are the means around their 10% and 90% points. Its count includes its share of the bonds, so a formally empty shell has one too.", "Energies are from the Fermi level, and states are counted down to −12 eV, or −17 for Ga 4s, Ga 4p, Bi 6s and Bi 6p. A shell may have gaps between its marks, so its centre is a mean and needn't be a level. Weight in a distant band can pull a mark far out, and the centre too.", "Densities of states are of both spins, and are converged to about 5%, except beside narrow peaks and in dips. Those at the Fermi level are averaged over about 0.1 eV, so beside a steep edge they take in its tail.", "The rest of the states lies in shells that aren't named, such as most elements' outer s, or in no orbital, as between the atoms. Most metals' empty p shells aren't projected on, so their neighbours' counts and shares take in part of that weight.", "These states are calculated without spin–orbit coupling, which would split Bi 6p."], "structure": {"cell": {"a": 11.879, "b": 6.967, "c": 5.851}, "sites": [["Pd", "4a", 0, 0.0535, 0], ["Pd", "8b", 0.1233, 0.4565, 0.0241], ["Ga", "4a", 0, 0.2953, 0.3203], ["Bi", "8b", 0.1704, 0.173, 0.7038]], "relaxed_in": "r²SCAN", "starting_structure": "a calculated one from the Alexandria database"}, "values": {"filled_shells": {"Pd 4d": {"electrons_per_atom": 9.3, "centre_eV": -3.2, "lower_mark_eV": -4.7, "upper_mark_eV": -1.8}, "Ga 4s": {"electrons_per_atom": 1.3, "centre_eV": -6.66, "lower_mark_eV": -7.9, "upper_mark_eV": -1.6}, "Ga 4p": {"electrons_per_atom": 2.0, "centre_eV": -3.35, "lower_mark_eV": null, "upper_mark_eV": -0.6}, "Bi 6s": {"electrons_per_atom": 1.8, "centre_eV": -10.96, "lower_mark_eV": -12.3, "upper_mark_eV": -4.3}, "Bi 6p": {"electrons_per_atom": 3.1, "centre_eV": -3.19, "lower_mark_eV": -5.7, "upper_mark_eV": -0.6}}, "states_at_the_fermi_level_per_eV_per_atom": 0.26, "mean_states_per_eV_per_atom_in_ranges_from_the_fermi_level": {"−1.5 to 0 eV": 0.49, "−0.3 to 0 eV": 0.4, "0 to 0.3 eV": 0.28, "0 to 1.5 eV": 0.34}, "shares_at_the_fermi_level_percent": {"Bi 6p": 44, "Pd 4d": 29, "Ga 4p": 13, "Bi 6s": 5, "Ga 4s": 3, "the rest": 7}, "states_at_the_fermi_level_per_eV_per_atom_of_its_element": {"Pd 4d": 0.15, "Ga 4s": 0.041, "Ga 4p": 0.2, "Bi 6s": 0.036, "Bi 6p": 0.35}}, "ground_state": {"method": "r²SCAN", "program": "our DFT code", "energy_above_hull_meV_per_atom": 49, "magnetic_order": "none"}, "notes_on_the_results": {"notes": ["Part of Ga 4p lies far down, among the s bands, which pull its lower mark down to −7.7 eV, so that isn't given as a value.", "Within 1.5 eV of the Fermi level the density of states, per eV and atom and averaged over about 0.1 eV, is highest (0.63) at the lower end of that range. Within 1.5 eV of the Fermi level it is lowest (0.25) at +0.05 eV."]}, "run_times": {"this_property": ["Our DFT code, r²SCAN single point with density of states (12 atoms, 6×6×6 k-mesh, 11×11×11 k-mesh for the density of states): 2.4 min on 16 vCPUs (Intel Xeon)."]}}